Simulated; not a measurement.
{"material": "amorphous Hf₀.₉Y₀.₁O₁.₉₅ on Ge", "family": "amorphous insulators on silicon, germanium and other cubic channels", "design": {"channel": "Ge", "host": "Hf", "guest": "Y", "share": 0.1, "nitrogen": 0}, "what": "one cell of amorphous Hf₀.₉Y₀.₁O₁.₉₅", "formula": "Hf32Y4O70", "method": "Quenched from the melt with the learned potential PET-MAD, which also gave the vibrations, and relaxed with its cell in r²SCAN (our DFT code). The gap with vibrations is from one snapshot, so its difference from the gap at rest is noisy. A gap is at Γ. It passes over one filled level for every 20 anions, and up to as many empty ones that are spread over fewer than ten atoms. The optical permittivity is from r²SCAN in VASP.", "check_against_measurements": {"summary": "This method failed its check, against internal photoemission from one group on 12 channels and photoemission from seven groups on silicon. Between channels, a change in the insulator's conduction edge over the channel's valence edge was 0.68 eV off (root mean square), where 0.5 was allowed and predicting no change gives 0.70. A change of insulator was 0.69 eV off for electrons, against 0.64, and 0.87 for holes, against 0.92. Without silica, both were about twice as far off as predicting no change. Against internal photoemission, the conduction edges of insulators other than silica lay 0.5 eV too low on silicon, on average, and 0.5 eV too high on germanium. Barriers for holes were 0.7 eV too high on average, and Al₂O₃'s and HfO₂'s on silicon 0.9 to 2.3 eV too high. Nine of the alloy channels weren't compared, SiGe among them. The channel's gap, which the barrier for electrons subtracts, is unchecked, as are the density, the permittivity and the bonds.", "properties": {}}, "caveats": ["By our own rule, a cell is partly crystallised if its cations' strongest Bragg peak is over half a perfect crystal's. Glassy ones have 0.15 to 0.4 of it, and some lie between.", "The hybrid's gaps of these glasses can miss those of real films by about 2 eV either way. Silica's is 9.9 eV against a measured 8.9 (Afanas'ev and Stesmans, 2000)."], "quench_ps": 13.8, "partly_crystallised": false, "density_g_cm3": 8.592, "optical_permittivity_zz": 4.098, "gap_ev": {"r2scan": 4.516, "hse06": 5.596, "dielectric_dependent_pbe0": 6.298, "dielectric_dependent_pbe0_with_vibrations": 6.177}, "cations": {"Hf": {"anions_around": 6.406, "median_bond_angstrom": 2.099}, "Y": {"anions_around": 6.5, "median_bond_angstrom": 2.32}}, "largest_force_left_ev_angstrom": 0.051, "structure_from_learned_potential": {"lattice_angstrom": [[11.182, 0.0, 0.0], [0.0, 11.182, 0.0], [0.0, 0.0, 11.182]], "sites_fractional": [["O", 0.3422, 0.0012, 0.3233], ["O", 0.1402, 0.1405, 0.8189], ["O", 0.7837, 0.9527, 0.0991], ["O", 0.2059, 0.4917, 0.4339], ["O", 0.7118, 0.7244, 0.642], ["O", 0.2292, 0.491, 0.2041], ["Y", 0.4821, 0.8576, 0.249], ["Y", 0.9262, 0.0913, 0.1279], ["Hf", 0.6977, 0.6647, 0.8328], ["O", 0.3859, 0.1711, 0.7514], ["Hf", 0.8038, 0.2221, 0.8669], ["O", 0.8409, 0.2427, 0.4696], ["O", 0.9023, 0.3125, 0.7335], ["Hf", 0.8639, 0.4951, 0.0095], ["Hf", 0.272, 0.4896, 0.63], ["O", 0.4458, 0.8621, 0.5891], ["Hf", 0.5214, 0.6978, 0.5769], ["O", 0.1057, 0.939, 0.4376], ["O", 0.1577, 0.6993, 0.3009], ["O", 0.6662, 0.4542, 0.2093], ["Hf", 0.685, 0.1005, 0.4428], ["Hf", 0.1671, 0.6017, 0.9486], ["Hf", 0.8015, 0.6376, 0.4973], ["O", 0.3106, 0.9095, 0.8137], ["O", 0.1103, 0.2082, 0.5217], ["O", 0.3383, 0.6667, 0.9833], ["Hf", 0.3482, 0.3677, 0.1299], ["O", 0.2783, 0.035, 0.5959], ["O", 0.2696, 0.4421, 0.9604], ["O", 0.7651, 0.6338, 0.0325], ["Hf", 0.1146, 0.7375, 0.6954], ["O", 0.2192, 0.2447, 0.0668], ["O", 0.3173, 0.3149, 0.5582], ["O", 0.8124, 0.0483, 0.8368], ["Y", 0.9801, 0.0847, 0.4404], ["O", 0.2896, 0.2488, 0.278], ["Hf", 0.221, 0.1941, 0.6645], ["O", 0.7562, 0.825, 0.8636], ["O", 0.5311, 0.6271, 0.7418], ["Hf", 0.2869, 0.9066, 0.4688], ["O", 0.5525, 0.122, 0.5728], ["O", 0.6606, 0.7553, 0.2172], ["O", 0.969, 0.8391, 0.2484], ["Hf", 0.7802, 0.3522, 0.5975], ["Hf", 0.3587, 0.8525, 0.9857], ["Hf", 0.1948, 0.3174, 0.4043], ["Hf", 0.1275, 0.2928, 0.9244], ["O", 0.7716, 0.4602, 0.4236], ["O", 0.4149, 0.4189, 0.7451], ["O", 0.839, 0.0536, 0.3135], ["Hf", 0.6749, 0.9699, 0.953], ["O", 0.2699, 0.6115, 0.7719], ["Hf", 0.3314, 0.6041, 0.3377], ["Hf", 0.1379, 0.9722, 0.8902], ["O", 0.8274, 0.5411, 0.8303], ["O", 0.448, 0.6573, 0.2037], ["O", 0.6741, 0.2757, 0.7393], ["O", 0.0911, 0.095, 0.2436], ["O", 0.7989, 0.2427, 0.1703], ["O", 0.3978, 0.5738, 0.526], ["O", 0.9123, 0.4703, 0.183], ["O", 0.5642, 0.9637, 0.8119], ["Hf", 0.5867, 0.4344, 0.3825], ["Hf", 0.1058, 0.8095, 0.1341], ["O", 0.3914, 0.7678, 0.3974], ["O", 0.1643, 0.7938, 0.9527], ["O", 0.4981, 0.4429, 0.0371], ["O", 0.2746, 0.0204, 0.0117], ["O", 0.5617, 0.6492, 0.9531], ["O", 0.9596, 0.7497, 0.5976], ["Hf", 0.0633, 0.5342, 0.2635], ["Y", 0.8443, 0.899, 0.6974], ["O", 0.6424, 0.2621, 0.3456], ["O", 0.8624, 0.5092, 0.6144], ["O", 0.8129, 0.0265, 0.5536], ["O", 0.7445, 0.3696, 0.9759], ["O", 0.6214, 0.6216, 0.4452], ["O", 0.5989, 0.3866, 0.5565], ["Hf", 0.8436, 0.3467, 0.3042], ["O", 0.0456, 0.9002, 0.751], ["O", 0.1941, 0.7603, 0.5369], ["Hf", 0.2564, 0.0923, 0.1856], ["O", 0.2809, 0.8514, 0.1551], ["Hf", 0.6038, 0.6092, 0.1254], ["O", 0.0604, 0.6351, 0.0961], ["O", 0.0384, 0.9569, 0.0373], ["O", 0.0293, 0.352, 0.3311], ["O", 0.9631, 0.2212, 0.9696], ["O", 0.6281, 0.961, 0.3476], ["Hf", 0.4349, 0.9976, 0.7063], ["Hf", 0.427, 0.5422, 0.8831], ["Hf", 0.5075, 0.2795, 0.6703], ["Hf", 0.6298, 0.2892, 0.1044], ["O", 0.4673, 0.2284, 0.1327], ["Hf", 0.7808, 0.8794, 0.2662], ["O", 0.5192, 0.9022, 0.0489], ["O", 0.0361, 0.6428, 0.8288], ["O", 0.6671, 0.154, 0.9828], ["O", 0.8339, 0.7987, 0.4219], ["O", 0.0317, 0.4498, 0.9337], ["O", 0.4287, 0.4454, 0.3043], ["Hf", 0.0289, 0.7737, 0.4212], ["O", 0.1013, 0.556, 0.6276], ["Hf", 0.9883, 0.4824, 0.7438], ["O", 0.1562, 0.361, 0.7441], ["O", 0.9602, 0.6044, 0.3943]]}, "structure_after_r2scan": {"lattice_angstrom": [[10.873, -0.041, 0.066], [-0.041, 11.203, 0.073], [0.066, 0.073, 11.405]], "sites_fractional": [["O", 0.3505, 0.0019, 0.3224], ["O", 0.1301, 0.1418, 0.813], ["O", 0.7816, 0.9539, 0.098], ["O", 0.1936, 0.4987, 0.4425], ["O", 0.7087, 0.7322, 0.6331], ["O", 0.2337, 0.4734, 0.2206], ["Y", 0.4803, 0.8527, 0.2471], ["Y", 0.9265, 0.0945, 0.1233], ["Hf", 0.6932, 0.6686, 0.8114], ["O", 0.3811, 0.1705, 0.7513], ["Hf", 0.7947, 0.2222, 0.8618], ["O", 0.8458, 0.2391, 0.4743], ["O", 0.9025, 0.3205, 0.7348], ["Hf", 0.8615, 0.4874, 0.0165], ["Hf", 0.2678, 0.491, 0.6399], ["O", 0.4571, 0.8732, 0.5887], ["Hf", 0.5197, 0.7051, 0.5707], ["O", 0.1129, 0.9417, 0.4329], ["O", 0.1677, 0.7003, 0.3025], ["O", 0.6539, 0.4499, 0.2111], ["Hf", 0.6867, 0.0966, 0.4448], ["Hf", 0.1663, 0.6117, 0.947], ["Hf", 0.8025, 0.6356, 0.4918], ["O", 0.29, 0.8975, 0.794], ["O", 0.126, 0.2126, 0.51], ["O", 0.3504, 0.675, 0.9778], ["Hf", 0.3337, 0.3581, 0.1195], ["O", 0.2786, 0.0367, 0.5965], ["O", 0.2645, 0.4475, 0.9641], ["O", 0.7831, 0.6269, 0.0686], ["Hf", 0.121, 0.7479, 0.6949], ["O", 0.2118, 0.2375, 0.0523], ["O", 0.3272, 0.3192, 0.5648], ["O", 0.7972, 0.0497, 0.8248], ["Y", 0.9951, 0.093, 0.4234], ["O", 0.2827, 0.2408, 0.265], ["Hf", 0.2159, 0.196, 0.6604], ["O", 0.7467, 0.8261, 0.8574], ["O", 0.5216, 0.6385, 0.7397], ["Hf", 0.2964, 0.9136, 0.4689], ["O", 0.5549, 0.1167, 0.5823], ["O", 0.6612, 0.7545, 0.2219], ["O", 0.9732, 0.8414, 0.2495], ["Hf", 0.7827, 0.3515, 0.5956], ["Hf", 0.372, 0.8627, 0.9657], ["Hf", 0.2219, 0.3295, 0.3987], ["Hf", 0.1209, 0.2947, 0.9151], ["O", 0.7815, 0.4558, 0.4224], ["O", 0.4187, 0.4192, 0.7528], ["O", 0.8414, 0.0613, 0.3081], ["Hf", 0.6733, 0.9649, 0.9556], ["O", 0.2698, 0.6095, 0.7777], ["Hf", 0.3308, 0.6048, 0.3563], ["Hf", 0.1341, 0.973, 0.8862], ["O", 0.8231, 0.5503, 0.8426], ["O", 0.4478, 0.6415, 0.219], ["O", 0.6721, 0.2773, 0.7353], ["O", 0.0985, 0.0807, 0.2293], ["O", 0.7915, 0.2458, 0.1665], ["O", 0.3904, 0.5817, 0.5384], ["O", 0.9191, 0.4573, 0.1839], ["O", 0.5179, 0.9428, 0.8472], ["Hf", 0.5867, 0.4313, 0.3832], ["Hf", 0.1123, 0.8139, 0.1349], ["O", 0.404, 0.7684, 0.408], ["O", 0.1688, 0.7983, 0.9583], ["O", 0.4918, 0.4338, 0.0406], ["O", 0.2844, 0.0222, 0.9913], ["O", 0.5827, 0.6282, 0.9498], ["O", 0.9631, 0.7552, 0.5943], ["Hf", 0.0645, 0.53, 0.2675], ["Y", 0.8448, 0.9026, 0.6891], ["O", 0.646, 0.2593, 0.3556], ["O", 0.8467, 0.5173, 0.6234], ["O", 0.8205, 0.0227, 0.544], ["O", 0.7344, 0.3688, 0.97], ["O", 0.6201, 0.6153, 0.4463], ["O", 0.6002, 0.3868, 0.5554], ["Hf", 0.8454, 0.3355, 0.3068], ["O", 0.0388, 0.9029, 0.7512], ["O", 0.2004, 0.7658, 0.5361], ["Hf", 0.2699, 0.0835, 0.1735], ["O", 0.2879, 0.8707, 0.1494], ["Hf", 0.6086, 0.6089, 0.1277], ["O", 0.0746, 0.6341, 0.1037], ["O", 0.0362, 0.9566, 0.0335], ["O", 0.0361, 0.3442, 0.334], ["O", 0.9544, 0.2243, 0.9645], ["O", 0.6282, 0.9592, 0.3496], ["Hf", 0.4308, 0.9998, 0.7063], ["Hf", 0.4298, 0.5416, 0.8855], ["Hf", 0.5012, 0.2835, 0.6676], ["Hf", 0.6221, 0.2869, 0.0966], ["O", 0.4562, 0.2149, 0.1254], ["Hf", 0.7821, 0.8806, 0.2674], ["O", 0.5283, 0.8893, 0.0588], ["O", 0.0358, 0.655, 0.8286], ["O", 0.6615, 0.1494, 0.9807], ["O", 0.8339, 0.7986, 0.4196], ["O", 0.0289, 0.4559, 0.9299], ["O", 0.4098, 0.4288, 0.3543], ["Hf", 0.0344, 0.7764, 0.4209], ["O", 0.0983, 0.5655, 0.6347], ["Hf", 0.9791, 0.4945, 0.7486], ["O", 0.1562, 0.3626, 0.7415], ["O", 0.9613, 0.6074, 0.3925]]}, "run_times": ["r²SCAN and HSE06 on the channel's crystal in our DFT code (8 atoms): 44 s on 16 vCPUs (Intel Xeon).", "melt, quench and vibrations of the glass with PET-MAD, 6 runs (106 atoms): 2,317 to 2,906 s each on 4 vCPUs (AMD EPYC).", "r²SCAN relaxation of the glass in our DFT code, 6 runs (106 atoms): 122 to 735 s each on 16 vCPUs (AMD EPYC, Intel Xeon).", "levels of the glass in our DFT code, once with HSE06 and twice with dielectric-dependent PBE0, 6 runs (106 atoms): 489 to 1,132 s each on 16 vCPUs (AMD EPYC, Intel Xeon).", "melt and quench of the insulator on the channel with PET-MAD, 10 runs (225 atoms): 771 to 1,167 s each on 16 vCPUs (AMD EPYC, Intel Xeon).", "r²SCAN relaxation of the stack in our DFT code, 10 runs (225 atoms): 442 to 1,958 s each on 16 vCPUs (AMD EPYC, Intel Xeon)."]}